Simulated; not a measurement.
{"formula": "Ag2SiF8", "space_group": "C2/m", "property": "band gap", "method": {"name": "HSE06, without phonons or spin–orbit coupling", "program": "dft", "known_error": "We have no test on such magnets, and in our tests on 44 magnetic insulators of 3d metals HSE06 missed the measured gap by 0.7 eV on average."}, "notes": ["Whether the gap is direct is judged in the zone of the magnetic cell, which is twice as large as the crystal's primitive cell and folds its bands.", "The remaining notes are on the crystal's structure and ground state.", "r²SCAN can choose the wrong magnetic order, or give one to a crystal that really has none."], "values": {"band_gap_eV": 2.55, "gap_type": "indirect", "least_direct_gap_eV": 2.7, "sizes_of_the_largest_moments_within_atomic_spheres_μB": {"Ag": 0.61, "F": 0.15}}, "structure": {"cell": {"a": 8.757, "b": 6.974, "c": 4.58, "beta": 92.4}, "sites": [["Ag", "4i", 0.3584, 0, 0.7468], ["Si", "2a", 0, 0, 0], ["F", "4i", 0.1208, 0, 0.7121], ["F", "4i", 0.4088, 0, 0.2575], ["F", "8j", 0.1095, 0.1689, 0.1657]], "relaxed_in": "r²SCAN", "starting_structure": "a calculated one from the Alexandria database"}, "ground_state": {"method": "r²SCAN", "program": "dft", "energy_above_hull_meV_per_atom": 42, "band_gap_eV": 0.75, "magnetic_order": "antiferromagnetic"}, "run_times": {"this_property": ["HSE06 single point with band energies (22 atoms, 3×3×3 k-mesh, bands at 8 k-points, spin-polarised): 27 s on 16 vCPUs (AMD EPYC)."]}}